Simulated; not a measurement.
{"formula": "SnSi7N10", "space_group": "Pc", "property": "Mössbauer parameters", "of": {"nucleus": "119Sn"}, "method": {"name": "r²SCAN", "program": "dft", "known_error": "In our tests its isomer shifts missed 27 measured ones by 0.12 mm/s on average, and its splittings were typically a quarter off, and too large for tin(II)."}, "notes": ["The parameters are for atoms at rest. Velocities are for the γ ray of 23.87 keV. The splitting has the sign of eQVzz, for the excited level's tabulated quadrupole moment Q of −132 mb (Stone, IAEA, INDC(NDS)-0833, 2021).", "The isomer shift is against CaSnO₃ or SnO₂, from the density at the nucleus by a straight line that is fitted to the measured shifts of 27 sites. How well it ranks similar crystals hasn't been tested.", "Spin–orbit coupling is left out, which can move the gradients at and beside Sn. In our tests it moved some heavy elements' by next to nothing, and Bi's in Bi₂Se₃ by over half.", "The remaining notes are on the crystal's structure and ground state.", "The gap in r²SCAN is typically 20 to 30% too narrow, by our tests."], "structure": {"cell": {"a": 6.811, "b": 6.769, "c": 9.685, "beta": 106.22}, "sites": [["Sn", "2a", 0.0113, 0.0036, 0.0022], ["Si", "2a", 0.1215, 0.4032, 0.4073], ["Si", "2a", 0.3088, 0.3832, 0.7157], ["Si", "2a", 0.3675, 0.0257, 0.3493], ["Si", "2a", 0.4977, 0.3689, 0.0199], ["Si", "2a", 0.5491, 0.0243, 0.6572], ["Si", "2a", 0.6755, 0.3639, 0.3241], ["Si", "2a", 0.8575, 0.379, 0.6417], ["N", "2a", 0.0904, 0.4272, 0.7678], ["N", "2a", 0.1733, 0.1666, 0.368], ["N", "2a", 0.3012, 0.4983, 0.557], ["N", "2a", 0.3228, 0.1292, 0.6952], ["N", "2a", 0.4509, 0.1183, 0.0025], ["N", "2a", 0.5113, 0.4605, 0.8565], ["N", "2a", 0.5691, 0.1354, 0.3022], ["N", "2a", 0.7143, 0.4146, 0.158], ["N", "2a", 0.7466, 0.1638, 0.6553], ["N", "2a", 0.9, 0.3717, 0.4656]], "relaxed_in": "r²SCAN", "starting_structure": "a calculated one from the Alexandria database"}, "values": {"sites": {"Sn": {"isomer_shift_mm_per_s": 3.68, "quadrupole_splitting_mm_per_s": 2.4, "Vzz_1e21_V_per_m2": -28.4, "asymmetry": 0.33, "Vzz_axis": "at 14° to its shortest bond (to N)"}}}, "ground_state": {"method": "r²SCAN", "program": "dft", "energy_above_hull_meV_per_atom": 101, "magnetic_order": "none"}, "notes_on_the_results": {"notes": ["By Löwdin's projections, Sn's valence shell holds 1.83 s and 1.27 p electrons, of which the p orbital along the axis of Vzz holds 0.57 electrons, and the two across it 0.35 each on average. These counts move charge from anions to cations, so they compare only between sites with like neighbours, and to about 0.03 electron. In our tests such counts followed large changes of a gradient, but not always those of about 10%. In a few test crystals an s electron was worth about +3.6 mm/s of shift, and a p electron −0.4."]}, "run_times": {"this_property": ["r²SCAN single point with electric field gradients (36 atoms, 90 k-points): 20 s on 16 vCPUs (AMD EPYC).", "r²SCAN single point (36 atoms, 90 k-points): 29 s on 16 vCPUs (AMD EPYC).", "Together these used 13 vCPU-minutes."]}}